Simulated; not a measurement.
{"formula": "BaSc2Te4", "space_group": "Pnma", "property": "point defect", "of": {"defect": "F on Te's site", "site": ["Te", "4c", 0.0882, 0.25, 0.5738]}, "method": {"name": "HSE06 supercell at one k-point, with the atoms held where r²SCAN+rVV10 left them after a search in PBEsol, and corrected for its size", "program": "VASP 6.6.1, with our DFT code for the band gap and the permittivities, and pydefect 0.10.1 for the correction"}, "notes": ["Charges from +1 to −1 were calculated, in a supercell of 84 atoms whose images lie 12.9 Å apart. There, at one mean-value k-point, away from Γ, VASP relaxed twelve defect structures with PBEsol, and then, with r²SCAN+rVV10, the best at each charge that the defect held. A relaxation stops, often at its first step in the second functional, once it is predicted to gain under 4 meV more in the first or 8 meV in the second, and that gain is counted. One that runs out of steps may have up to 50 meV left. The size correction (after Kumagai and Oba) uses a static permittivity of 16 to 20 by axis. Of three sites it is on the one that is lowest at a charge of +1, by 0.00 and 0.25 eV in PBEsol. Its other charges were started only there, and on another site its levels may differ. Of the four sites that Te has, only three were calculated.", "Only the nearest neighbours are listed, so longer bonds may be left out.", "A shallow level's depth isn't the hybrid's own, since the model takes its mass and permittivity from the study in r²SCAN.", "The remaining notes are on the crystal's structure and ground state.", "Without spin–orbit coupling, a narrow gap in r²SCAN+rVV10 of a compound of Sb, Te, Hg or Tl can be too wide as well as too narrow.", "With spin–orbit coupling a gap in r²SCAN+rVV10 is usually too narrow, so it needn't be nearer the real one than the gap without."], "caution": "Some of these results are doubtful; see the notes after them.", "structure": {"cell": {"a": 13.349, "b": 4.284, "c": 15.595}, "sites": [["Ba", "4c", 0.2374, 0.25, 0.1718], ["Sc", "4c", 0.0561, 0.25, 0.3904], ["Sc", "4c", 0.0804, 0.25, 0.9035], ["Te", "4c", 0.0882, 0.25, 0.5738], ["Te", "4c", 0.297, 0.25, 0.8502], ["Te", "4c", 0.3781, 0.25, 0.5264], ["Te", "4c", 0.4716, 0.25, 0.2845]], "relaxed_in": "r²SCAN+rVV10", "starting_structure": "a calculated one from the Materials Project"}, "values": {"host_band_gap_eV": 1.04, "stable_charges": [1, 0], "transition_levels": [{"charges": "+1/0", "above_valence_band_eV": 1.02, "below_conduction_band_eV": 0.02, "kind": "shallow donor"}]}, "ground_state": {"method": "r²SCAN+rVV10", "program": "our DFT code", "energy_above_hull_meV_per_atom": 0, "magnetic_order": "none"}, "notes_on_the_results": {"notes": ["VASP then ran HSE06 on two of the defect's structures and on the perfect cell, with the atoms held. Those are the states that were stable in r²SCAN or might become so, and the hybrid hasn't tested any other charge. The valence-band top is the perfect cell's highest level, moved by r²SCAN's step from its k-point to the true top, and the gap of 1.0 eV is HSE06's by our DFT code. These values leave out spin–orbit coupling, which narrows the ground state's gap by 0.22 eV.", "As the Fermi level rises through the gap, the defect's charge goes from +1 to 0. (+1/0) is shallow: no deeper state of its electron was found, and a hydrogen-like model with a calculated band mass of 0.5 free-electron masses binds it by roughly 0.021 eV. No negative state was found to be stable in the gap.", "Counting from the valence-band top, the study from r²SCAN+rVV10's energies, in the same gap, has (+1/0) shallow, about 0.021 eV from the conduction-band bottom by a hydrogen-like model.", "At a charge of +1, it has 2 Sc at 2.11 to 2.14 Å, where Te had 3 Sc at 2.89 to 2.93 Å and 2 Ba at 3.51 Å (of which 2 Ba are now 3.88 to 4.49 Å away and 1 Sc is now 3.64 Å away), and lies 0.9 Å off the site.", "In HSE06 some of the charge is in a band at a charge of 0, so that state is left out.", "At a charge of −1 the extra electrons spread widely from each of the search's usual starting structures that settled in PBEsol, whose conduction band lies too low. So four distorted starting structures were relaxed again at a k-point where that band lies 0.35 eV higher. None gave a settled structure with those electrons localised in the gap. A DX centre isn't ruled out.", "These further numbers aren't settled. A state at a charge of 0 isn't counted, since some of the charge is in a band. If it is counted, then by HSE06's own states, at +1 and 0, (+1/0) lies 0.18 eV inside the conduction band. The energy of so spread an electron depends on the cell. At its one k-point, the perfect crystal's lowest empty level lies 0.31 eV above the conduction-band bottom, and the electron gains up to 0.05 eV by exchange with itself.", "The remaining notes are on the crystal's structure and ground state.", "The ground state's band edges weren't searched for again with spin–orbit coupling, so its gap with that may be too wide."], "on_the_method": {"known_error": "Twenty donors' levels were 0.13 eV from measured ones on average, but the eight deeper than 0.1 eV were 0.3 off and the worst 1.2."}}, "run_times": {"this_property": ["Our DFT code, r²SCAN single point, 2 runs (28 atoms): 23 s (12 k-points) and 91 s (60 k-points) on 4 vCPUs (Intel Xeon).", "Our DFT code, r²SCAN single point with band energies (28 atoms, 24 k-points, bands at 63 k-points): 4 s on one H100 GPU.", "Our DFT code, r²SCAN single point with band energies (28 atoms, 24 k-points, bands at 4 k-points): 67 s on 4 vCPUs (Intel Xeon Platinum 8375C).", "Our DFT code, HSE06 single point with band energies (28 atoms, 10 k-points, bands at 1 k-point): 4.8 min on 32 vCPUs (AMD EPYC).", "Our DFT code, r²SCAN single point with band energies (28 atoms, 24 k-points, bands at 4 k-points): 16 s on 16 vCPUs (AMD EPYC).", "Our DFT code, r²SCAN DFPT Γ-point phonons, permittivity and Born charges with their ground state (28 atoms, 60 k-points, further k-points of its own for the field's response): 9.6 min on 16 vCPUs (AMD EPYC).", "pydefect, finite-size charge corrections, 12 runs: 2 to 4 s each on 4 vCPUs, summing to 39 s.", "Its runs, timed or not, include those on the perfect crystal, and the semilocal search for the defect's structures."]}}